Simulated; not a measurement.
{"formula": "K3Pu2ZrTe6", "space_group": "C2/m", "property": "magnetic ground state among collinear orders", "method": {"name": "r²SCAN+rVV10", "program": "dft", "known_error": "On compounds of Ce, Yb and the actinides in our tests, it told rightly whether a magnet has a net moment or is an antiferromagnet in 29 of 41, and gave moments to 30 of 43 that have no magnetic order."}, "notes": ["The moments are spins alone, and a site's is that within a sphere whose radius is about 0.4 of its atom's shortest bond.", "A label such as Te2 counts that element's sites, in the structure's order.", "The values with spin–orbit coupling rest on a further run, with no atom moved and the spins started along c. All the others leave it out. A small change in an actinide's spin doesn't show that the coupling matters little.", "A partly filled 5f shell has several states in r²SCAN, and a calculation can end in one that is up to 0.1 eV per atom above the lowest, with another gap and another ranking of the magnetic orders.", "The moments on plutonium are the spins alone, without the orbital moment, which opposes the spin and is usually as large or larger. The real moments on plutonium, and their order, may be quite different, or they may vanish. With five 5f electrons plutonium's real moment is about 1 μB at most, and with six it is zero, so a larger spin here doesn't mean a larger real moment."], "caution": "Some of these results are doubtful; see the notes after them.", "values": {"magnetic_order": "antiferromagnetic", "kind_of_order_is_decided_in_this_method": true, "net_moment_μB_per_formula_unit": 0.0, "site_moments_μB": {"Pu": [5.11, -5.11], "Zr": [0.31, -0.31], "Te2": [0.05, -0.05, 0.0]}, "with_spin_orbit": {"sizes_of_spin_moments_μB": {"Pu": 4.9, "Zr": 0.36}}, "without_it_on_the_same_k_points": {"sizes_of_spin_moments_μB": {"Pu": 5.11, "Zr": 0.31}}, "list_of_orders": [{"order": "the ground state's order (spins opposed in all of the Pu–Pu pairs at 4.45 Å, half at 4.49 Å and none at 8.46 Å)", "energy_meV_per_magnetic_atom": -34}, {"order": "spins opposed in none of the Pu–Pu pairs at 4.45 Å, none at 4.49 Å and all at 8.46 Å", "energy_meV_per_magnetic_atom": -24}, {"order": "spins opposed in none of the Pu–Pu pairs at 4.45 Å, all at 4.49 Å and all at 8.46 Å", "energy_meV_per_magnetic_atom": -24}, {"order": "spins opposed in all of the Pu–Pu pairs at 4.45 Å, half at 4.49 Å and all at 8.46 Å", "energy_meV_per_magnetic_atom": -23}, {"order": "parallel spins", "energy_meV_per_magnetic_atom": 0}]}, "structure": {"cell": {"a": 7.69, "b": 13.462, "c": 8.522, "beta": 107.93}, "sites": [["K", "2a", 0, 0, 0], ["K", "4g", 0, 0.327, 0], ["Pu", "4h", 0, 0.1641, 0.5], ["Zr", "2d", 0, 0.5, 0.5], ["Te", "4i", 0.2569, 0, 0.7149], ["Te", "8j", 0.227, 0.3424, 0.7106]], "relaxed_in": "r²SCAN+rVV10", "starting_structure": "a calculated one from the Alexandria database"}, "ground_state": {"method": "r²SCAN+rVV10", "program": "dft", "energy_above_hull_meV_per_atom": 3}, "notes_on_the_results": {"notes": ["By their coarse meshes of k-points, the list's energies can be several meV off.", "Spins are opposed in all of the Pu–Pu pairs at 4.42 Å and in half at 4.49 Å. The spins form (110) layers 2.1 to 4.3 Å apart, two up and two down.", "This is the lowest state found from 12 collinear starts. The list's distances and energies, per Pu, are from rougher runs with fewer k-points, on the structure relaxed from parallel spins. With the two compared states relaxed and with the full k-points, this state lies 6.2 meV per Pu below parallel spins. The list leaves out further states, from −10.0 up.", "In its magnetic order, a distortion strains the crystal by up to 1.1% and shifts atoms by up to 0.04 Å, which is averaged out in the structure that is given. Before that averaging, Pu has 6 Te at 3.13 to 3.19 Å.", "The list's differences are far larger than the final runs', so its states probably have other fillings of the orbitals, and those differences aren't couplings of the spins.", "The ground state's band edges weren't searched for again with spin–orbit coupling, so its gap with that may be too wide.", "Calculated moments can open a gap as narrow as this crystal's in one that is really a metal, as r²SCAN's do in TaSe₂, though a real gap may also be wider."]}}